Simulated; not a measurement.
{"formula": "TiTa2O6", "space_group": "P4_2/mnm", "property": "relaxed structure and formation energy", "method": {"name": "r²SCAN", "program": "dft", "known_error": "On oxides and halides in our tests, it missed measured formation enthalpies by 0.07 eV per atom and volumes by 1% on average. Its competing phases and elements may have used any of our builds. Put on one zero, their energies agreed within 0.13 meV per atom in nine of ten, but about one magnetic run in fifty ended in another state."}, "notes": ["A learned potential took the relaxation's first steps, and DFT finished it. No distortion of lower symmetry was looked for, except any that an order of spins or orbitals brings, so the crystal may be unstable against one.", "The values with spin–orbit coupling rest on a further run, with no atom moved and the spins started along c. All the others leave it out.", "The hull is built from a list of measured and predicted phases of these elements, in the same method. Most of those were relaxed by a learned potential and then loosely by DFT, which in a few left the potential's cell as it was.", "In our tests the cohesive energies of 22 transition metals missed by 0.4 eV per atom on average, and a compound carries its elements' errors in proportion.", "A label such as O1 counts that element's sites, in the structure's order.", "The formation energy is relative to ω-Ti (lower in r²SCAN than its usual form), bcc Ta and O₂ molecules.", "Without a U, r²SCAN can turn an insulating oxide or halide with moments into a metal.", "r²SCAN can give a metal moments that are too large, or that the real one lacks, and can choose the wrong order."], "caution": "Some of these results are doubtful; see the notes after them.", "structure": {"cell": {"a": 4.796, "c": 9.064}, "sites": [["Ti", "2a", 0, 0, 0], ["Ta", "4e", 0, 0, 0.3288], ["O", "4f", 0.3093, 0.3093, 0], ["O", "8j", 0.295, 0.295, 0.3276]], "relaxed_in": "r²SCAN", "before_relaxation": {"source": "a calculated one from the Alexandria database", "space_group": "P4_2/mnm", "cell": {"a": 4.837, "c": 9.067}, "sites": [["Ti", "2a", 0, 0, 0], ["Ta", "4e", 0, 0, 0.3298], ["O", "4f", 0.3039, 0.3039, 0], ["O", "8j", 0.2961, 0.2961, 0.3298]]}}, "values": {"formation_energy_eV_per_atom": -3.043, "energy_above_hull_meV_per_atom": 24, "cohesive_energy_eV_per_atom": 7.23, "band_gap_eV": 0.0, "states_at_fermi_level_per_eV_per_atom": 0.07, "unenhanced_sommerfeld_coefficient_mJ_per_K2_per_mol_of_atoms": 0.16, "density_g_per_cm3": 8.06, "volume_Å3_per_atom": 11.58, "magnetic_order": "antiferromagnetic", "kind_of_order_is_decided_in_this_method": true, "net_moment_μB_per_formula_unit": 0.0, "formation_energy_with_spin_orbit_eV_per_atom": -3.04, "band_gap_with_spin_orbit_eV": 0.0, "states_at_fermi_level_with_spin_orbit_per_eV_per_atom": 0.07, "dimensions_of_bonding": 3, "is_polar": false, "nearest_neighbours_Å": {"Ta–O": 1.99, "Ti–O": 2.09}, "neighbours": {"Ti": "6 O (4 at 2.09 and 2 at 2.10 Å) [TiO₆ octahedron, angles 83 to 97°]", "Ta": "6 O (2 at 1.99, 2 at 2.00 and 2 at 2.02 Å) [TaO₆ octahedron, angles 80 to 96°]", "O1": "2 Ta at 2.02 Å and 1 Ti at 2.10 Å", "O2": "2 Ta at 1.99 and 2.00 Å and 1 Ti at 2.09 Å"}, "shortest_distances_of_other_pairs_Å": {"Ti–Ta": 2.98, "Ta–Ta": 3.1}, "lowest_mixture_of_other_formulas": [{"formula": "TiTaO4", "space_group": "I4_1md", "share_of_atoms": 0.556, "formation_energy_eV_per_atom": -3.148, "structure_is_from": "the Materials Project"}, {"formula": "Ta2O5", "space_group": "C2/c", "share_of_atoms": 0.259, "formation_energy_eV_per_atom": -3.09, "structure_is_by_analogy": true}, {"formula": "TiTa3O6", "space_group": "R-3", "share_of_atoms": 0.185, "formation_energy_eV_per_atom": -2.79, "structure_is_by_analogy": true}], "energy_above_that_mixture_meV_per_atom": 24}, "notes_on_the_results": {"notes": ["The states at the Fermi level are averaged over about 0.1 eV. Its bands overlap so little that this average may be what gives it most of them, so they and the Sommerfeld coefficient are only rough.", "Through its 6 O, Ti shares edges with 2 Ta, and corners with 8 Ta. Through its 6 O, Ta shares edges with 1 Ti and 1 Ta, and corners with 4 Ti and 4 Ta (Ta–O–Ta 135°).", "Another structure of this formula, one from the Materials Project in space group C2/m, lies 5 meV per atom above the crystal, which counts as a tie, and has nearly the same volume.", "Any gap is under 0.05 eV, as the valence and conduction bands touch or nearly do.", "With spin–orbit coupling any gap is at most 0.02 eV."]}, "run_times": {"relaxation_and_ground_state": ["The learned potential PET-MAD, first guess at the structure, which DFT may not use (18 atoms): 10 s on 4 vCPUs (AMD EPYC).", "r²SCAN single point, 7 runs (18 atoms): from 7 s (128 k-points, light settings) to 49 s (128 k-points, spin-polarised, light settings) on 4 vCPUs, summing to 2.5 min.", "r²SCAN single point, 21 runs (spin-polarised): from 4 s to 30 s (both of those: 18 atoms, 128 k-points, light settings) on 16 vCPUs, summing to 4.0 min.", "r²SCAN relaxation, 2 runs (spin-polarised): 9 s (18 atoms, 192 k-points, 7 steps) and 39 s (36 atoms, 120 k-points, 6 steps) on 16 vCPUs.", "r²SCAN single point with band energies, 2 runs (36 atoms, 256 k-points, spin-polarised): 25 s (bands at 25 k-points) and 59 s (bands at 154 k-points) on 16 vCPUs (AMD EPYC).", "r²SCAN single point with density of states (36 atoms, 48 k-points, 384-point k-mesh for the density of states, spin-polarised): 26 s on 16 vCPUs (AMD EPYC).", "r²SCAN+SOC single point with density of states (36 atoms, 48 k-points, 384-point k-mesh for the density of states): 13 min on 16 vCPUs (AMD EPYC).", "r²SCAN+SOC single point with band energies (36 atoms, 48 k-points, bands at 14 k-points): 35 s on 16 vCPUs (AMD EPYC).", "Together these used 5.5 vCPU-hours."]}}